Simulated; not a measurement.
{"material": "amorphous SiO₂/largely crystalline HfO₂ with an oxide layer of 75% Ca and 25% Sc", "family": "dipole layers between amorphous silica and largely crystalline hafnia", "design": {"dopant": "Ca", "codopant": "Sc", "share": 25}, "added_cations_1e14_per_cm2": {"Ca": 5.44, "Sc": 1.81}, "method": "Learned potentials made this structure. NEP89 quenched the two films, and PET-MAD relaxed them, and then, with every mass set to 25 u, melted the middle of the stack at 5000 K, held it at 3200 K for 4.5 ps, cooled it to 1400 K in 9 ps and then to 100 K, and relaxed it. r²SCAN at 500 eV (PAW, Γ point, dipole correction) then relaxed it for up to 12 steps, towards 0.12 eV/Å. Atoms tagged 0 stayed where the potentials put them, and those tagged 2 moved as one body. The undoped stacks' and crystalline oxides' values were calculated beforehand in the DFT code, with the same PAW files. A threshold shift is the vacuum step of a blank, which is the same stack with a layer of HfO₂, less this stack's.", "check_against_measurements": "This method missed its check: for six elements, differences between mean shifts were 0.32 V off, where 0.25 was allowed and predicting no change gives 0.44. That supports a large change's direction, and not its size. The other quantities are unchecked. No measured shift was compared for Ca. Measured with Sc alone, in other stacks: −0.05 V for a whole film of its oxide, with fixed charge taken out (Adachi et al., ECS Transactions 11(4), 157, 2007).", "limits": "There is no silicon channel, gate metal or fixed charge, and the layer was put at the interface by hand. The potentials have no explicit long-range electrostatics. PET-MAD's energies favour large dipoles more than r²SCAN's do, so it probably exaggerates differences between layers. The slab's free faces can set its gap. The melt's height is fixed by an assumed volume for each oxide, which the added thickness mostly repeats.", "note": "This is one small glass. Its step scatters from glass to glass by 0.6 to 1.2 V, depending on the layer, so only the mean of many is a prediction. A state's shares are as the DFT code divides it among the atoms, and another division would give other shares.", "zero_of_the_shifts": "The blank only adds HfO₂ to HfO₂, which should shift nothing, yet its vacuum step lies 0.26 ± 0.05 V from that of the stack with no layer, for an unknown cause. So the zero of these shifts is unsure by about that much, and those from the blank were mostly more negative than the measured ones.", "threshold_shift_of_all_cells_V": {"mean": -0.64, "standard_error": 0.078, "cells": 128, "mean_from_the_stack_with_no_layer": -0.376}, "r2SCAN": {"vacuum_step_hafnia_less_silica_eV": -1.341, "slab_gap_eV": 3.827, "highest_filled_state_shares": {"O": 0.94, "Si": 0.04, "Hf": 0.0, "Ca": 0.02, "Sc": 0.0}, "lowest_empty_state_shares": {"O": 0.39, "Si": 0.0, "Hf": 0.61, "Ca": 0.0, "Sc": 0.0}, "threshold_shift_V": -0.203, "largest_force_left_eV_per_angstrom": 0.062, "dopants": {"Ca": {"effective_coordination_number": 4.71, "oxygen_bond_angstrom": 2.37, "share_of_its_oxygens_on_Si": 0.8, "share_of_its_oxygens_on_Hf": 0.24}, "Sc": {"effective_coordination_number": 4.81, "oxygen_bond_angstrom": 2.083, "share_of_its_oxygens_on_Si": 0.6, "share_of_its_oxygens_on_Hf": 0.4}}, "Si_O_Si_bridges": 40, "oxygens_on_one_Si": 17, "O_O_bonds": 0}, "structure_from_the_learned_potentials": {"cell_angstrom": [10.5, 10.5, 29.0], "elements": "O Si Si Si O O O Si O O O O O O O Si O O Si Si O O Si O O Si O O Si O Si O Si O Si O O O Si O O O O O Si Si O O O Si O O O O Si O O Si O O O O O Si O Si O Si Si Si O O O O O Hf O Hf O O Hf Hf Hf Hf Hf O O O Hf O O O O Hf O Hf O O O O O O O O O O O O O Hf O Hf Hf O Hf Hf O O O O Hf Hf O O O Hf O O Hf O Hf Hf Hf O O O Hf O O O O Hf O O Ca Ca O Sc O O O Ca Ca O Ca O Ca Sc O O O", "tags": "11101010011010101100010010001110100001111110111101101010100001010011101011112111111121212122222122121222122212212221111121112221112222112212212111111111111111111", "positions_angstrom": [[10.314, 0.087, 12.302], [6.636, 10.008, 10.499], [1.041, 7.727, 12.241], [6.634, 8.382, 7.702], [7.989, 9.6, 11.323], [3.826, 2.789, 9.017], [4.632, 5.63, 13.729], [9.465, 2.589, 8.47], [0.504, 2.255, 8.006], [6.427, 7.77, 13.656], [10.178, 7.463, 11.3], [0.215, 10.23, 7.964], [2.074, 6.523, 11.909], [9.564, 5.928, 6.283], [5.262, 9.572, 11.179], [0.152, 10.073, 6.328], [2.557, 7.403, 9.494], [6.824, 1.135, 10.252], [8.408, 1.641, 6.033], [4.251, 2.934, 7.478], [5.741, 6.997, 7.704], [1.857, 9.11, 11.79], [5.97, 5.375, 7.625], [7.142, 5.053, 6.561], [8.371, 5.859, 10.318], [5.689, 0.572, 6.295], [8.088, 7.968, 7.159], [10.138, 7.206, 8.593], [1.296, 0.129, 11.673], [0.483, 7.852, 13.72], [6.857, 4.947, 10.644], [8.391, 1.663, 7.668], [3.946, 3.631, 10.435], [6.766, 9.087, 9.144], [2.854, 0.858, 6.341], [1.548, 0.157, 5.669], [4.211, 0.313, 5.625], [1.318, 0.75, 10.195], [9.851, 6.433, 10.02], [4.708, 7.488, 16.208], [5.398, 3.835, 11.103], [8.587, 9.527, 13.863], [3.366, 5.103, 10.087], [4.683, 4.481, 7.178], [6.041, 6.257, 13.222], [2.109, 6.11, 10.286], [8.128, 3.056, 16.019], [9.286, 2.154, 10.016], [3.076, 2.492, 6.416], [7.954, 2.098, 10.941], [0.639, 5.405, 10.044], [6.43, 4.784, 9.061], [6.102, 6.22, 11.471], [9.149, 4.119, 8.073], [6.71, 3.699, 16.484], [2.651, 0.53, 7.951], [7.291, 5.279, 13.567], [9.586, 7.378, 7.06], [9.504, 0.503, 5.635], [8.792, 3.213, 5.634], [6.974, 1.133, 5.444], [2.963, 2.95, 11.521], [6.045, 9.573, 6.79], [4.218, 9.046, 16.053], [5.433, 1.809, 7.332], [8.686, 4.574, 6.58], [2.148, 0.916, 12.819], [8.729, 10.373, 12.534], [3.12, 2.276, 12.998], [1.196, 0.878, 8.585], [7.7, 3.646, 11.293], [10.424, 8.464, 6.162], [8.392, 2.659, 19.822], [3.198, 2.135, 18.035], [1.37, 2.59, 19.862], [8.563, 6.701, 17.73], [10.196, 1.217, 21.74], [3.263, 3.818, 19.272], [4.958, 7.716, 19.824], [8.37, 5.255, 19.503], [4.967, 1.086, 18.42], [10.089, 4.015, 19.362], [10.4, 9.013, 19.398], [6.582, 9.019, 19.471], [6.696, 4.996, 23.129], [1.459, 7.849, 20.012], [4.947, 8.948, 23.493], [4.977, 2.519, 19.902], [4.947, 7.58, 22.023], [5.004, 5.033, 19.538], [3.191, 3.746, 21.543], [6.695, 6.464, 21.734], [10.199, 3.745, 21.546], [10.195, 4.995, 23.132], [3.194, 1.216, 21.738], [8.397, 1.357, 17.565], [4.943, 3.699, 23.494], [1.448, 8.945, 23.495], [9.82, 0.268, 18.6], [10.195, 6.464, 21.738], [4.806, 10.27, 19.873], [1.448, 3.698, 23.506], [1.445, 0.888, 23.555], [8.445, 0.891, 23.554], [4.068, 9.799, 17.553], [8.442, 6.143, 23.552], [6.703, 3.744, 21.546], [4.947, 0.889, 23.547], [8.392, 7.319, 15.877], [4.946, 2.33, 22.022], [6.703, 8.993, 21.54], [1.188, 1.352, 18.1], [1.445, 7.58, 22.02], [1.444, 6.141, 23.553], [8.446, 7.582, 22.021], [1.428, 6.166, 17.527], [6.694, 7.675, 17.987], [6.441, 2.623, 17.786], [8.306, 0.023, 16.238], [3.016, 7.364, 18.105], [10.196, 10.242, 23.126], [3.207, 8.908, 19.412], [10.43, 7.742, 17.807], [5.467, 3.667, 15.492], [3.197, 6.465, 21.738], [6.698, 10.245, 23.125], [10.198, 8.994, 21.539], [1.517, 4.974, 19.155], [6.775, 4.0, 19.476], [8.507, 8.156, 19.737], [1.445, 2.332, 22.029], [8.448, 2.334, 22.027], [3.195, 10.241, 23.125], [8.451, 3.699, 23.504], [6.778, 5.092, 17.4], [1.697, 10.162, 19.043], [3.194, 4.994, 23.13], [6.699, 1.216, 21.735], [6.898, 0.234, 18.508], [4.947, 6.142, 23.556], [8.449, 8.948, 23.496], [4.902, 6.485, 17.974], [3.195, 8.993, 21.538], [3.625, 4.904, 17.431], [6.289, 3.204, 13.359], [0.181, 3.44, 15.689], [10.007, 5.23, 17.558], [3.575, 4.712, 15.165], [2.94, 9.258, 15.107], [0.926, 1.224, 16.166], [5.47, 9.863, 15.376], [0.747, 9.803, 14.933], [4.375, 9.919, 13.284], [4.591, 1.684, 13.243], [4.601, 7.594, 10.161], [2.588, 3.238, 14.186], [8.812, 7.051, 13.55], [7.289, 8.982, 15.354], [10.127, 2.702, 17.836], [8.158, 1.44, 12.453], [1.637, 5.303, 15.792]]}, "structure_after_r2SCAN": {"cell_angstrom": [10.5, 10.5, 29.0], "elements": "O Si Si Si O O O Si O O O O O O O Si O O Si Si O O Si O O Si O O Si O Si O Si O Si O O O Si O O O O O Si Si O O O Si O O O O Si O O Si O O O O O Si O Si O Si Si Si O O O O O Hf O Hf O O Hf Hf Hf Hf Hf O O O Hf O O O O Hf O Hf O O O O O O O O O O O O O Hf O Hf Hf O Hf Hf O O O O Hf Hf O O O Hf O O Hf O Hf Hf Hf O O O Hf O O O O Hf O O Ca Ca O Sc O O O Ca Ca O Ca O Ca Sc O O O", "tags": "11101010011010101100010010001110100001111110111101101010100001010011101011112111111121212122222122121222122212212221111121112221112222112212212111111111111111111", "positions_angstrom": [[10.335, 0.134, 12.296], [6.647, 10.034, 10.471], [1.064, 7.73, 12.203], [6.634, 8.382, 7.702], [8.023, 9.639, 11.26], [3.826, 2.789, 9.017], [4.594, 5.732, 13.598], [9.465, 2.589, 8.47], [0.504, 2.255, 8.006], [6.438, 7.824, 13.554], [10.198, 7.472, 11.269], [0.215, 10.23, 7.964], [2.099, 6.534, 11.851], [9.564, 5.928, 6.283], [5.27, 9.612, 11.15], [0.152, 10.073, 6.328], [2.518, 7.428, 9.44], [6.817, 1.158, 10.218], [8.408, 1.641, 6.033], [4.251, 2.934, 7.478], [5.741, 6.997, 7.704], [1.863, 9.128, 11.766], [5.97, 5.375, 7.625], [7.142, 5.053, 6.561], [8.377, 5.87, 10.328], [5.689, 0.572, 6.295], [8.088, 7.968, 7.159], [10.138, 7.206, 8.593], [1.313, 0.151, 11.656], [0.493, 7.836, 13.675], [6.85, 4.978, 10.634], [8.391, 1.663, 7.668], [3.943, 3.673, 10.408], [6.766, 9.087, 9.144], [2.854, 0.858, 6.341], [1.548, 0.157, 5.669], [4.211, 0.313, 5.625], [1.329, 0.777, 10.187], [9.854, 6.43, 10.008], [4.693, 7.519, 16.021], [5.381, 3.886, 11.104], [8.61, 9.517, 13.791], [3.378, 5.139, 10.006], [4.683, 4.481, 7.178], [6.02, 6.322, 13.116], [2.106, 6.122, 10.227], [8.114, 3.132, 15.806], [9.297, 2.152, 10.016], [3.076, 2.492, 6.416], [7.948, 2.112, 10.91], [0.639, 5.399, 10.024], [6.43, 4.784, 9.061], [6.077, 6.288, 11.377], [9.149, 4.119, 8.073], [6.714, 3.783, 16.312], [2.651, 0.53, 7.951], [7.265, 5.329, 13.432], [9.586, 7.378, 7.06], [9.504, 0.503, 5.635], [8.792, 3.213, 5.634], [6.974, 1.133, 5.444], [2.927, 3.03, 11.485], [6.045, 9.573, 6.79], [4.207, 9.079, 15.894], [5.433, 1.809, 7.332], [8.686, 4.574, 6.58], [2.188, 0.948, 12.767], [8.746, 10.395, 12.49], [3.103, 2.345, 12.951], [1.196, 0.878, 8.585], [7.689, 3.655, 11.253], [10.424, 8.464, 6.162], [8.393, 2.713, 19.611], [3.193, 2.195, 17.839], [1.362, 2.644, 19.664], [8.564, 6.782, 17.577], [10.193, 1.273, 21.532], [3.27, 3.876, 19.068], [4.968, 7.779, 19.616], [8.364, 5.317, 19.338], [4.959, 1.143, 18.23], [10.094, 4.077, 19.168], [10.398, 9.092, 19.196], [6.577, 9.101, 19.264], [6.693, 5.052, 22.921], [1.444, 7.899, 19.798], [4.944, 9.004, 23.285], [4.974, 2.576, 19.699], [4.944, 7.636, 21.815], [5.013, 5.099, 19.357], [3.188, 3.802, 21.335], [6.692, 6.52, 21.526], [10.196, 3.801, 21.338], [10.192, 5.051, 22.924], [3.19, 1.272, 21.53], [8.395, 1.437, 17.383], [4.94, 3.755, 23.286], [1.445, 9.001, 23.287], [9.821, 0.354, 18.418], [10.192, 6.52, 21.531], [4.798, 10.337, 19.685], [1.444, 3.754, 23.298], [1.442, 0.944, 23.348], [8.442, 0.947, 23.346], [4.076, 9.825, 17.389], [8.439, 6.199, 23.344], [6.7, 3.8, 21.338], [4.944, 0.945, 23.34], [8.399, 7.335, 15.72], [4.943, 2.386, 21.814], [6.7, 9.049, 21.332], [1.182, 1.415, 17.909], [1.442, 7.636, 21.812], [1.441, 6.197, 23.345], [8.443, 7.638, 21.813], [1.407, 6.26, 17.378], [6.685, 7.805, 17.74], [6.441, 2.701, 17.593], [8.266, 0.069, 16.101], [3.026, 7.416, 17.924], [10.192, 10.298, 22.918], [3.198, 8.967, 19.214], [10.435, 7.85, 17.588], [5.457, 3.775, 15.342], [3.194, 6.521, 21.53], [6.695, 10.301, 22.917], [10.195, 9.05, 21.331], [1.524, 5.032, 18.98], [6.777, 4.061, 19.284], [8.502, 8.208, 19.514], [1.442, 2.388, 21.821], [8.444, 2.39, 21.819], [3.192, 10.297, 22.917], [8.448, 3.755, 23.296], [6.796, 5.171, 17.23], [1.689, 10.207, 18.822], [3.191, 5.05, 22.922], [6.696, 1.272, 21.527], [6.893, 0.332, 18.346], [4.944, 6.198, 23.348], [8.446, 9.004, 23.288], [4.914, 6.554, 17.799], [3.192, 9.049, 21.33], [3.637, 4.96, 17.26], [6.323, 3.219, 13.29], [0.244, 3.512, 15.488], [10.008, 5.322, 17.409], [3.566, 4.814, 15.045], [2.921, 9.302, 14.968], [0.913, 1.266, 15.988], [5.455, 9.91, 15.23], [0.714, 9.814, 14.839], [4.346, 10.037, 13.19], [4.582, 1.781, 13.184], [4.563, 7.653, 10.124], [2.542, 3.296, 14.128], [8.794, 7.102, 13.414], [7.256, 8.985, 15.256], [10.14, 2.791, 17.627], [8.149, 1.449, 12.423], [1.63, 5.399, 15.652]]}, "run_times": ["melt and quench of 2 cells with the learned potential PET-MAD, 64 runs (161 atoms): 2,062 to 7,058 s each on 4 vCPUs (AMD EPYC, Intel Xeon).", "r²SCAN relaxation, 128 runs (161 atoms): 92 to 856 s each on 16 vCPUs (AMD EPYC, Intel Xeon).", "HSE06 single point, 4 runs (161 atoms): 427 to 442 s each on 16 vCPUs (AMD EPYC)."]}